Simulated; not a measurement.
{"formula": "CuAg6Zn5", "space_group": "Immm", "property": "orbital make-up of the electronic states", "method": {"name": "r²SCAN, with Löwdin's projections of the states", "program": "our DFT code", "known_error": "In our tests on 61 crystals, our DFT code and VASP agreed within 0.05 eV on a centre and 1 point on a share nine times in ten, but another choice of orbitals often changes a share by 10 to 60% of itself, and typically moves a centre by 0.1 eV, or by 0.3 for an early metal's d and 0.7 for a metal's p."}, "notes": ["Our DFT code projects the states on free atoms' orbitals, made orthogonal by Löwdin's method, and our own script averages over energy, so counts and shares are approximate.", "A shell's centre is the mean energy of the middle 80% of its filled states, over all its element's atoms, and its marks are the means around their 10% and 90% points. Its count includes its share of the bonds, so a formally empty shell has one too.", "In our tests against measurement (in arXiv:1505.05245 and arXiv:2007.11150), r²SCAN put the d states of Zn and Cd 1.6 to 3.2 eV too high.", "Energies are from the Fermi level, and states are counted down to −12 eV, or −17 for Zn 3d. A shell may have gaps between its marks, so its centre is a mean and needn't be a level. Weight in a distant band can pull a mark far out, and the centre too.", "Densities of states are of both spins, and are converged to about 5%, except beside narrow peaks and in dips. Those at the Fermi level are averaged over about 0.1 eV, so beside a steep edge they take in its tail."], "caution": "Some of these results are doubtful; see the notes after them.", "structure": {"cell": {"a": 4.107, "b": 7.276, "c": 12.33}, "sites": [["Cu", "2a", 0, 0, 0], ["Ag", "4h", 0, 0.25, 0.5], ["Ag", "8l", 0, 0.2496, 0.1659], ["Zn", "2d", 0.5, 0, 0.5], ["Zn", "4i", 0, 0, 0.3317], ["Zn", "4j", 0.5, 0, 0.1623]], "relaxed_in": "r²SCAN", "starting_structure": "a calculated one from the Alexandria database"}, "values": {"filled_shells": {"Cu 3d": {"electrons_per_atom": 9.8, "centre_eV": -2.66, "lower_mark_eV": -4.0, "upper_mark_eV": -2.2}, "Ag 4d": {"electrons_per_atom": 9.9, "centre_eV": -5.36, "lower_mark_eV": -6.8, "upper_mark_eV": -4.2}, "Zn 3d": {"electrons_per_atom": 10.0, "centre_eV": -7.81, "lower_mark_eV": -8.1, "upper_mark_eV": -7.0}}, "states_at_the_fermi_level_per_eV_per_atom": 0.26, "mean_states_per_eV_per_atom_in_ranges_from_the_fermi_level": {"−1.5 to 0 eV": 0.28, "−0.3 to 0 eV": 0.26, "0 to 0.3 eV": 0.25, "0 to 1.5 eV": 0.23}, "shares_at_the_fermi_level_percent": {"Ag 4d": 8, "Cu 3d": 2, "Zn 3d": 1, "the rest": 89}, "states_at_the_fermi_level_per_eV_per_atom_of_its_element": {"Cu 3d": 0.073, "Ag 4d": 0.039, "Zn 3d": 0.005}}, "ground_state": {"method": "r²SCAN", "program": "our DFT code", "energy_above_hull_meV_per_atom": 51, "magnetic_order": "none"}, "notes_on_the_results": {"notes": ["Within 1.5 eV of the Fermi level the density of states, per eV and atom and averaged over about 0.1 eV, is highest (0.31) at the lower end of that range. Within 1.5 eV of the Fermi level it is lowest (0.20) at +1.25 eV.", "The rest of the states lies in shells that aren't named, such as most elements' outer s, or in no orbital, as between the atoms. At the Fermi level it is so large that the named shells are a poor description. Most metals' empty p shells aren't projected on, so their neighbours' counts and shares take in part of that weight."]}, "run_times": {"this_property": ["Our DFT code, r²SCAN single point with density of states (12 atoms, 9×9×9 k-mesh, 17×17×17 k-mesh for the density of states): 76 s on 16 vCPUs (AMD EPYC)."]}}